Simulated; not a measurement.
{"formula": "TaRuAs", "space_group": "F-43m", "property": "point defect", "of": {"defect": "Ru vacancy"}, "method": {"name": "r²SCAN supercell at one k-point, searched from several starting structures in PBEsol, corrected for its size, and set against HSE06's band edges", "program": "VASP 6.6.1, with our DFT code for the band edges and the permittivity, and pydefect 0.10.1 for the correction"}, "notes": ["This method has missed carriers that trap themselves on low-spin Co in its oxides, so it may miss one on Ru here, and a level near a band edge may in truth be deeper."], "caution": "Some of these results are doubtful; see the notes after them.", "structure": {"cell": {"a": 5.934}, "sites": [["Ta", "4a", 0, 0, 0], ["Ru", "4c", 0.25, 0.25, 0.25], ["As", "4b", 0.5, 0.5, 0.5]], "relaxed_in": "r²SCAN", "starting_structure": "a calculated one from the Alexandria database"}, "values": {"host_band_gap_eV": 1.33, "stable_charges": null, "transition_levels": [{"charges": "+2/+1", "above_valence_band_eV": 1.04, "below_conduction_band_eV": 0.29}, {"charges": "+1/0", "above_valence_band_eV": null, "below_conduction_band_eV": null}, {"charges": "0/-1", "above_valence_band_eV": null, "below_conduction_band_eV": null}, {"charges": "-1/-2", "above_valence_band_eV": null, "below_conduction_band_eV": null}, {"charges": "-2/-4", "above_valence_band_eV": null, "below_conduction_band_eV": null}], "formation_energy_with_fermi_level_at_valence_band_top_eV": {"+3": 1.41, "+2": 0.86, "+1": 1.9, "0": null, "-1": 4.16, "-2": null, "-3": 6.77, "-4": 7.88}, "formation_energy_with_fermi_level_in_mid_gap_eV": 2.19, "growth_for_these_energies": {"favours_the_defect": "most", "chemical_potentials_from_elements_at_0_K_eV": {"Ru": -0.3}, "in_equilibrium_with": ["solid TaAs from the Materials Project"]}, "opposite_growth": {"chemical_potentials_from_elements_at_0_K_eV": {"Ru": -0.23}, "in_equilibrium_with": ["solid RuAs₂ from the Materials Project", "solid Ta₂Ru₅As (structure by analogy)"], "adds_to_formation_energy_eV": 0.07}, "unpaired_electrons": {"+2": 0, "+1": 1, "0": 0, "-1": 1, "-2": 0, "-4": 0}, "capture_of_a_carrier": {"charge_before": 1, "captures": "hole", "zero_phonon_line_eV": 1.04, "relaxation_energy_eV": 0.1, "mean_phonon_energy_meV": null, "huang_rhys_factor": null, "classical_barrier_to_nonradiative_capture_eV": null, "emission_peak_if_radiative_eV": 0.94, "emission_width_at_300_K_eV": 0.17}}, "ground_state": {"method": "r²SCAN", "program": "our DFT code", "energy_above_hull_meV_per_atom": 0, "magnetic_order": "none"}, "notes_on_the_results": {"notes": ["Charges from +4 to −4 were calculated, in a supercell of 48 atoms whose images lie 10.3 Å apart. There, at one mean-value k-point, away from Γ, VASP relaxed 22 defect structures with PBEsol, and then, with r²SCAN, the best at each charge that the defect held. A relaxation stops, often at its first step in the second functional, once it is predicted to gain under 4 meV more in the first or 8 meV in the second, and that gain is counted. One that runs out of steps may have up to 50 meV left. The size correction (after Kumagai and Oba) uses a static permittivity of 29.", "Aligned by the mean electrostatic potential, HSE06's valence-band top lies 0.28 eV below r²SCAN's, and its conduction-band bottom 0.18 eV above r²SCAN's, whose gap is 0.87 eV with the supercell's settings. These values leave out spin–orbit coupling, which narrows the ground state's gap by 0.02 eV. Unless it is said below, a deep level stays put while those edges move, so its depth changes by that edge's shift.", "At a charge of 0, its 4 nearest Ta (at first 2.57 Å away) move about 0.25 Å inwards, and its 4 nearest As (at first 2.57 Å away) move about 0.05 Å inwards. At a charge of −1, with one unpaired electron and 50% of the atoms' spin on two Ru and four Ta, its 4 nearest Ta (at first 2.57 Å away) move about 0.3 Å inwards, and its 4 nearest As (at first 2.57 Å away) move about 0.1 Å inwards. At a charge of +1, with one unpaired electron and 44% of the atoms' spin on four Ta and two Ru, its 4 nearest Ta (at first 2.57 Å away) move about 0.25 Å inwards, and its 4 nearest As (at first 2.57 Å away) move about 0.05 Å inwards. At a charge of +2, its 4 nearest Ta (at first 2.57 Å away) move about 0.2 Å inwards, and its 4 nearest As (at first 2.57 Å away) move about 0.05 Å inwards. At a charge of −4, one Ta atom nearby moves 1.2 Å towards the site, and then has 3 As at 2.52 to 2.56 Å and 3 Ta at 2.89 to 3.02 Å.", "At a charge of +1 the defect can capture a hole from the valence-band top, which frees 1.04 eV. The atoms then move, by 1.2 amu^½ Å in mass-weighted distance, and give 0.10 eV to phonons, so the emission peaks at 0.94 eV. Of that relaxation, 0.06 eV is the correction for the cell's size, mostly for the ions' polarisation beyond it. The motion and its forces are only those within the cell. They relax too little within the cell for the phonons' energy to be told from noise, but by a classical estimate the band is 0.17 eV wide at half its height at 300 K. As it came, that energy is 21 meV, for a Huang–Rhys factor of 4.9, which is only for information. The two states' parabolas cross 2.2 eV up, which is the classical barrier to capture without light. Any error in HSE06's gap passes into these energies. With so little relaxation the barrier can't be told from noise either. In our tests in GaN, this method's emission peaks were 0.15 to 0.9 eV too low.", "The closed shell at a charge of −2 came out unstable beside a stable open one, from whose structure it wasn't started. So a lower form or spin of it may have been missed, and its energy and levels aren't settled.", "These numbers aren't settled, and are only for information. The charges that came out stable are +2, +1, 0, −1 and −4. With the Fermi level at the valence-band top, the formation energy came out at 2.98 eV at a charge of 0 and 5.72 eV at −2. Counted from the valence-band top, the runs put the level (+1/0) at 1.08 eV, the level (0/−1) at 1.18 eV and the level (−1/−4) at 1.24 eV.", "With the Fermi level at the valence-band top, the formation energy is 2.10 eV at a charge of +4. By these runs that charge is never stable, and in a larger cell the defect may not keep it.", "The energy at a charge of 0 and the levels beside it aren't settled, since they turn on whether one of its orbitals shifts with a band edge from r²SCAN to HSE06. At a charge of +3, where it isn't stable, the last carriers may be the band's own, which only so small a cell holds near the defect. Its structure at a charge of −2 isn't described here, and may differ by bonds that are broken or made. Only the nearest neighbours are listed, so longer bonds may be left out.", "The remaining notes are on the crystal's structure and ground state.", "At its size, the gap in r²SCAN is typically 20 to 40% too narrow, by our tests, and can be under half the real one."], "on_the_method": {"known_error": "This sort of defect wasn't checked systematically, but donors' levels deeper than 0.1 eV were 0.4 eV from measured ones on average, and anion vacancies' 0.6 eV; formation energies were 0.5 eV off for Schottky and Frenkel pairs, nearly all in halides, and a like calculation of neutral oxygen vacancies was 0.8 eV off."}}, "run_times": {"this_property": ["Our DFT code, r²SCAN single point (3 atoms, 6×6×6 k-mesh): 5 s on 4 vCPUs (Intel Xeon).", "Our DFT code, HSE06 single point with band energies (3 atoms, 7×7×7 k-mesh, bands at 4 k-points): 38 s on 16 vCPUs (AMD EPYC).", "Our DFT code, r²SCAN single point with band energies (3 atoms, 7×7×7 k-mesh, bands at 4 k-points): 4 s on 4 vCPUs (AMD EPYC).", "Our DFT code, r²SCAN DFPT Γ-point phonons, permittivity and Born charges with their ground state (3 atoms, 432 k-points, further k-points of its own for the field's response): 23 s on 4 vCPUs (AMD EPYC).", "pydefect, finite-size charge corrections, 29 runs: 2 to 3 s each on 4 vCPUs, summing to 78 s.", "Its runs, timed or not, include those on the perfect crystal, and any on an element, but not those behind its hull of competing phases."]}}